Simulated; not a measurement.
{"formula": "Na2In(CO3)(PO4)", "space_group": "P2_1/m", "property": "band gap under pressure", "method": {"name": "r²SCAN, from cells of slightly less and more volume with the shape and atoms relaxed, at 0 K", "program": "dft", "known_error": "In our tests of r²SCAN on nine mostly stiff crystals without moments, the gap's dE/d ln V was on average 1.0 eV from the measured one and its dE/dP 7 meV per GPa, though a soft crystal's error per GPa can be many times that."}, "notes": ["The remaining notes are on the crystal's structure and ground state.", "The gap in r²SCAN is typically 20 to 30% too narrow, by our tests."], "caution": "Some of these results are doubtful; see the notes after them.", "structure": {"cell": {"a": 5.211, "b": 6.726, "c": 9.098, "beta": 89.16}, "sites": [["Na", "4f", 0.2337, 0.0028, 0.2149], ["In", "2e", 0.2177, 0.25, 0.6345], ["C", "2e", 0.2752, 0.25, 0.921], ["P", "2e", 0.7172, 0.25, 0.4218], ["O", "2e", 0.048, 0.25, 0.8642], ["O", "2e", 0.3154, 0.25, 0.0558], ["O", "2e", 0.4178, 0.25, 0.4296], ["O", "2e", 0.4659, 0.25, 0.8237], ["O", "2e", 0.8159, 0.25, 0.5815], ["O", "4f", 0.1855, 0.5658, 0.6606]], "relaxed_in": "r²SCAN", "starting_structure": "a calculated one from the Materials Project"}, "values": {"gap_slope_with_pressure_meV_per_GPa": null, "gap_slope_with_log_volume_eV": null, "least_direct_gap_slope_with_log_volume_eV": null, "hydrostatic_bulk_modulus_GPa": 39.0}, "ground_state": {"method": "r²SCAN", "program": "dft", "energy_above_hull_meV_per_atom": 20, "band_gap_eV": 3.69, "magnetic_order": "none"}, "notes_on_the_results": {"notes": ["With 2% less and more volume (steps of 0.02 in ln V), and the shape and atoms relaxed, the pressure changes by +0.78 and −0.78 GPa, which is a bulk modulus of 39.0 GPa. Each 1% of volume changes a by 0.50%, b by 0.11% and c by 0.40%, and the angles too.", "The r²SCAN gap changes by +4 meV when squeezed and by +10 meV when stretched. Those make no single slope. The squeezed side alone gives a dE/d ln V of −0.21 eV and the stretched side 0.50, and neither counts as a result.", "The least direct gap changes by +4 meV when squeezed and by +10 meV when stretched. Those make no single slope. The squeezed side alone gives a dE/d ln V of −0.21 eV and the stretched side 0.50, and neither counts as a result."]}, "run_times": {"this_property": ["r²SCAN relaxation in a fixed cell, 9 runs (24 atoms, 120 k-points): from 10 s (4 steps) to 58 s (6 steps) on 16 vCPUs, summing to 4.5 min.", "r²SCAN single point with band energies, 3 runs (24 atoms, 36 k-points, bands at 55 k-points): 11 to 19 s each on 16 vCPUs (Intel Xeon), summing to 41 s.", "Together these used 83 vCPU-minutes."]}}